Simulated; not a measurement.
{"property": "capture of carriers at a defect's level", "host": "bixbyite In₂O₃", "formula": "In2O3", "space_group": "Ia-3", "defect": "Ti on a site of In next to an interstitial O", "symbol": "Ti_In–O_i", "level": "(+2/+1)", "lies_on": "site 2 of In's 2 kinds (6 O at a mean 2.19 Å in the crystal)", "series": ["Capture at the levels of Ti_In–O_i in bixbyite In₂O₃", "Capture at the (+2/+1) level of Ti_In in bixbyite In₂O₃, alone and with a neighbouring defect", "Capture at the (+2/+1) level of O_i in bixbyite In₂O₃, alone and with a neighbouring defect"], "method": "Every value is calculated by DFT, and not measured, in our plane-wave PAW DFT code. Each is under its method's name: the screened hybrid HSE06; DD-r²SCAN, which is r²SCAN with a share of 1/ε∞ = 0.232 of unscreened exact exchange; the middle-range hybrid HISS; or plain r²SCAN, whose gap is too narrow. The cell has 160 sites, on r²SCAN's lattice, with one mean-value k-point and smooth cutoffs centred on 510 eV (HSE06 and HISS) and 540 eV (DD-r²SCAN and r²SCAN). Each charge's start came from a search of many sites, shapes and spins in r²SCAN and HSE06, on an earlier build. HSE06 relaxed those starts. To find two states that a downhill path joins, one charge's structure is then given the other charge and relaxed. Each method relaxed both states at those spins, and followed each along the line through the minima, with closed shells kept unpolarised. Lower electronic states were searched for at both minima's structures, and not at the other points. The points take a looser SCF tolerance than the default, which moved a test's energy by under 0.2 meV. Where the carrier leaves its orbital on the defect, the difference of the two curves is extended as a straight line. Levels have Kumagai and Oba's correction (Phys. Rev. B 89, 195205), and count from that method's own band edges. The ions beyond the cell are added, as a second vibration that a point charge displaces, to the relaxation energies, Huang–Rhys factors, light, barriers and cross-sections. Cross-sections follow Alkauskas, Yan and Van de Walle (Phys. Rev. B 90, 075202), on each method's anharmonic curves. All take HSE06's electron–phonon coupling with the bands within 26 meV of the edge, uncorrected for the cell's charge, and a point charge's Sommerfeld factor at HSE06's harmonic mean mass. That analysis is by our own code. There is no spin–orbit coupling, dispersion term, vibrational entropy or narrowing of the gap by vibrations.", "lab_check": {"result": "This kind missed most of the marks that were set before it was compared with measurements. Only its levels passed. The figures are HSE06's, mostly for Si, Ge and GaN, and no gate oxide or silicon nitride was checked.", "levels": "Passed in HSE06 and DD-r²SCAN, and missed in the other two. 55 of 57 were found, and missed by 0.13 eV on average (10% of the gap), and by up to 0.67. DD-r²SCAN's missed by 0.13, HISS's by 0.18 and r²SCAN's by 0.28. Differences within a host missed by 0.14 eV, which is 90% of their mean size, though those over 0.2 eV had the right sign in 93% of pairs. The only three in oxides (Ga₂O₃ and ZnO) were all about 0.4 eV too shallow (34 to 71% of their depth). HSE06's gaps of GaN and AlN are 8% too narrow, and the other hybrids' 5 to 16% too wide. Oxides' gaps may be further off.", "relaxation_energies": "Missed. 20 were too large by 0.17 eV on average (53% of the measured mean), as an offset and not a factor, and the other hybrids' were larger still. In GaN about 0.07 eV of that comes from how the measured ones are defined. Changes within a host were good to 28%, and those over 0.1 eV had the right sign in 96% of pairs. Ten phonon energies were 37% too low, largely as they leave out the ions beyond the cell.", "light": "Missed. All 16 energies were too low, by 0.45 eV on average (17%; DD-r²SCAN's missed by 12% and HISS's by 11%) and by up to 1.3 in ZnO, though changes over 0.2 eV within a host all had the right sign. Ten widths in GaN were within 11% on average, but their order was unreliable.", "cross_sections": "Missed badly. 30 of 44 got a value. The 16 that release under three times their relaxation energy were off by a median factor of 10, and by up to 10⁵. The other 14 were off by a median factor of about 6,000, and by up to 10¹⁰ or more, nearly all too low, as were all 7 at attractive centres.", "barriers": "Missed. The cross-sections' own had a value for only 11, which missed by 0.02 eV on average, or as much as their size. Of the 16 classical barriers on the curves, 8 were under 0.1 eV, and the rest were 0.12 to 2.3 eV. So a high barrier or a small cross-section here doesn't show that the real capture is slow."}, "known_error": "A random sample, of 69 levels of 25 defects, was repeated in HSE06 in a cell about twice as large, at one k-point. In gaps over 2 eV the levels moved by 0.3% of the gap on average, the relaxation energies by 1.5% of their mean and the barriers by 5% of theirs. In narrower gaps those were 1.3%, 7% and 27%, the last mostly in a few cases. Cross-sections typically moved under twofold, but at worst by over 10⁵ (in Ge). By the later, fuller set of those repeats, about one in nine distances between the minima, and one in seven Huang–Rhys factors, moved by 10% or more. Searching 26 crossings in all coordinates changed their barriers by about 20% of their mean, and lowered 5 by over 0.1 eV. In a small cell, VASP's HSE06 repeated 172 sums of the two relaxation energies to 0.3% of their mean in the wider gaps, and to 0.5% in the narrower. In one more it ended in another electronic state, and was 55% higher. A barrier that rests on an extended curve is rough. Searching 61 defects again, with three times the random moves, found a lower state at 7 of their 183 stable charges (4%).", "definitions": "Q is the mass-weighted distance along the straight line from the higher charge's minimum (x = 0) to the lower's (x = 1). A charge's relaxation energy is its energy at the other's structure above its own minimum. Its phonon energy is from the cell's curvature along Q about that minimum, and its Huang–Rhys factor counts the phonons in its relaxation. A barrier on the curves is the least classical energy at which the two states meet, with the carrier at its band's edge. Tunnelling or a crossing off the line can make a real activation energy far lower, and a repulsive centre's field adds to it. Marcus's is (released − λ)²/4λ, for the mean relaxation energy λ, where the two are within twofold. A capture is inverted if it releases more than the final charge's relaxation energy. Light's energies are vertical ones, between the level and that band's edge. They're given where they lie in the gap and both charges keep the carrier on the defect, and don't show that it glows. A width is at half height, for a Gaussian. It takes one vibration along the line for all those in the cell, and so is narrower than they would give wherever soft and stiff ones both take part. A cross-section is for direct capture by many phonons alone, into one final structure, and is the coefficient over √(3kT/m), with the density-of-states mass. It leaves out capture through excited or hydrogen-like states, other vibrations, Auger capture and light, so a real one can be far larger. The carrier is taken to be in its band, though many oxides trap holes by themselves. A host's atom between the sites, with an empty site beside it, has sometimes just swung aside by about 1 Å, with its bonds whole. A small v is a vacancy.", "notes_with_values_in_HSE06_unless_they_name_another_method": ["In this host HSE06 traps a hole with no defect, about 0.12 eV from its band's edge. So a defect binds one only by as much as its level is deeper than that.", "Some of these results are doubtful; see the notes after them."], "band_gap_eV": {"HSE06": 2.6, "DD-r²SCAN": 3.52, "HISS": 3.55, "r²SCAN": 1.67}, "level_above_valence_band_eV": {"HSE06": 0.52, "DD-r²SCAN": 0.95, "HISS": 0.93, "r²SCAN": -0.18}, "distance_between_the_minima_u½Å": {"HSE06": 2.79, "DD-r²SCAN": 2.8, "HISS": 2.85, "r²SCAN": 2.35}, "longest_move_of_an_atom_Å": {"HSE06": 0.25, "DD-r²SCAN": 0.24, "HISS": 0.26, "r²SCAN": 0.19}, "part_of_each_relaxation_energy_from_ions_beyond_the_cell_eV": 0.22, "states": [{"charge": 2, "net_spin_μB": 1, "structure_in_HSE06": "One Ti lies on a 6-fold site of In, with 7 O at 1.91 to 2.13 Å. One O lies 0.96 Å from a 4-fold site of O, with 1 O at 1.30 Å, 1 Ti at 2.12 Å and 1 In at 2.27 Å. Those two atoms are 2.12 Å apart. Of the host's other atoms, these have drawn apart: In–O from 2.21 to 3.11 Å.", "relaxation_is_a_rough_one_from_an_extended_curve_in": "HSE06, DD-r²SCAN and r²SCAN", "relaxation_energy_eV": {"HSE06": 1.19, "DD-r²SCAN": 1.33, "HISS": 1.44, "r²SCAN": 0.9}, "phonon_energy_meV": {"HSE06": 35, "DD-r²SCAN": 36, "HISS": 37, "r²SCAN": 29}, "Huang_Rhys_factor": {"HSE06": 31.0, "DD-r²SCAN": 34.0, "HISS": 36.0, "r²SCAN": 26.0}}, {"charge": 1, "net_spin_μB": 0, "structure_in_HSE06": "One O lies between the sites, with 1 O at 1.43 Å, 1 Ti at 1.96 Å and 1 In at 2.18 Å. One Ti lies on a 6-fold site of In, with 7 O at 1.96 to 2.15 Å. Those two atoms are 1.96 Å apart. Of the host's other atoms, these have drawn apart: In–O from 2.21 to 3.01 Å.", "relaxation_energy_eV": {"HSE06": 1.44, "DD-r²SCAN": 1.51, "HISS": 1.59, "r²SCAN": 1.07}, "phonon_energy_meV": {"HSE06": 37, "DD-r²SCAN": 38, "HISS": 39, "r²SCAN": 36}, "Huang_Rhys_factor": {"HSE06": 36.0, "DD-r²SCAN": 37.0, "HISS": 38.0, "r²SCAN": 27.0}}], "electron_capture": {"reaction": "Ti_In–O_i(+2) + e⁻ → Ti_In–O_i(+1)", "centre": "attractive", "energy_released_eV": {"HSE06": 2.09, "DD-r²SCAN": 2.57, "HISS": 2.61, "r²SCAN": 1.85}, "barrier_on_the_curves_eV": {"HSE06": 0.07}, "Marcus's_barrier_eV": {"HSE06": 0.11, "DD-r²SCAN": 0.24, "HISS": 0.2, "r²SCAN": 0.19}, "emitted_light_eV": {"HSE06": 0.65, "DD-r²SCAN": 1.07, "HISS": 1.03, "r²SCAN": 0.78}, "its_width_at_0_K_eV": {"DD-r²SCAN": 0.59, "HISS": 0.6, "r²SCAN": 0.54}, "doubts_on_the_cross_section": "An attractive centre often captures much faster through its hydrogen-like states.", "direct_multiphonon_cross_section_at_300_K_cm²": {"HSE06": 1.7e-16, "DD-r²SCAN": 1.3e-17, "HISS": 2e-17, "r²SCAN": 9e-17}, "its_range_among_the_hybrids_in_decades": 1.1, "in_HSE06": {"coupling_eV_per_u½Å": 0.017, "coupling_taken_at": "Ti_In–O_i(+2)", "Sommerfeld_factor_at_300_K": 14.0, "coefficient_at_300_K_cm³_per_s": 4.3e-09, "cross_section_cm²": {"150 K": 1.6e-16, "450 K": 1.9e-16}, "its_activation_energy_near_300_K_eV": 0.01}}, "hole_capture": {"reaction": "Ti_In–O_i(+1) + h⁺ → Ti_In–O_i(+2)", "centre": "repulsive", "energy_released_eV": {"HSE06": 0.52, "DD-r²SCAN": 0.95, "HISS": 0.93, "r²SCAN": -0.18}, "barrier_rests_on_an_extended_curve_in": "DD-r²SCAN and r²SCAN", "barrier_on_the_curves_eV": {"DD-r²SCAN": 0.03, "HISS": 0.06}, "Marcus's_barrier_eV": {"HSE06": 0.12, "DD-r²SCAN": 0.04, "HISS": 0.06, "r²SCAN": 0.35}, "absorbed_light_that_frees_the_carrier_eV": {"HSE06": 1.96, "DD-r²SCAN": 2.45, "HISS": 2.52, "r²SCAN": 0.89}, "doubts_on_the_cross_section": "A point charge overstates the repulsion of so heavy or weakly screened a carrier.", "direct_multiphonon_cross_section_at_300_K_cm²": {"HSE06": 1.4e-22, "DD-r²SCAN": 3.7e-21, "HISS": 1.4e-21, "r²SCAN": "under 1e-24"}, "its_range_among_the_hybrids_in_decades": 1.4, "in_HSE06": {"coupling_eV_per_u½Å": 0.0097, "coupling_taken_at": "Ti_In–O_i(+2)", "Sommerfeld_factor_at_300_K": 3.1e-06, "coefficient_at_300_K_cm³_per_s": 7.4e-16, "cross_section_cm²": {"150 K": "under 1e-24", "450 K": 2.3e-21}, "its_activation_energy_near_300_K_eV": 0.19}}, "agreement_between_methods": {"the_level_lies": {"in the gap's lower half": "HSE06, DD-r²SCAN and HISS", "outside the gap": "r²SCAN"}, "the_lower_barrier_on_the_curves_is": {"neither, within 0.05 eV or both too high": "HSE06", "the hole's": "DD-r²SCAN and HISS", "the electron's": "r²SCAN"}, "the_electron's_capture_is": {"inverted": "HSE06, DD-r²SCAN, HISS and r²SCAN"}, "the_hole's_capture_is": {"not inverted": "HSE06, DD-r²SCAN, HISS and r²SCAN"}, "range_of_λ_among_the_hybrids_as_percent_of_its_mean": 14}, "atoms_in_HSE06": {"orbital_that_takes_the_carrier": "By Löwdin's projections at x = 0.5 and one k-point, which can make like atoms differ, it has 48% on O1 (mostly p) and 33% on O2 (mostly p), and 1% on the half of the atoms that is furthest from the defect.", "bonds_and_near_distances_that_change_most_Å_from_+2_to_+1": ["In2–O2 2.673 → 2.339", "O1–Ti1 2.122 → 1.961", "O1–O2 1.296 → 1.428", "O3–Ti1 1.911 → 2.009", "O4–In3 2.367 → 2.276", "O1–In1 2.272 → 2.185"], "columns": "atom | place at x = 0, in Å from the defect's middle | move to x = 1, in Å | moments at x = 0 and 1, in μB | Bader charges likewise", "nearest_atoms": ["Ti1 | -0.66 -0.17 -0.81 | 0.09 0.07 0.10 | 0.00 0.00 | 2.39 2.41", "O1 | 0.66 0.17 0.81 | 0.11 -0.05 -0.11 | 0.50 0.00 | -0.34 -0.65", "O2 | -0.20 1.14 0.74 | 0.15 0.16 -0.12 | 0.41 0.00 | -0.41 -0.70", "O3 | -1.89 -1.16 -1.89 | 0.03 0.01 0.05 | 0.00 0.00 | -1.28 -1.31", "O4 | -1.46 -1.07 0.69 | -0.04 0.02 0.06 | 0.03 0.00 | -1.26 -1.29", "O5 | 0.67 -1.51 -1.40 | 0.03 -0.01 0.01 | 0.00 0.00 | -1.29 -1.29", "O6 | -1.82 1.39 -1.39 | 0.00 0.02 0.01 | 0.00 0.00 | -1.30 -1.30", "O7 | 0.80 1.10 -1.69 | 0.01 0.00 -0.12 | 0.01 0.00 | -1.30 -1.31", "In1 | 2.23 0.24 2.45 | -0.07 0.01 -0.08 | 0.00 0.00 | 1.97 1.99", "O8 | 3.08 1.54 0.87 | 0.04 0.03 -0.01 | 0.01 0.00 | -1.30 -1.30", "O9 | 0.92 -1.22 3.24 | 0.01 -0.01 0.02 | 0.01 0.00 | -1.30 -1.31", "In2 | 1.74 2.61 -0.35 | -0.07 -0.06 0.02 | 0.01 0.00 | 1.95 1.98", "In3 | -3.08 -0.32 2.24 | 0.01 -0.01 -0.01 | 0.00 0.00 | 1.98 1.98"]}, "curves_in_HSE06": {"columns": "x | Q in u½Å | the cell's energy in eV above its own minimum, of Ti_In–O_i(+2) | of Ti_In–O_i(+1). Brackets mark a point that the curve leaves out, as one charge's electrons are changing their state there or before it, and a dash one that wasn't obtained.", "points": ["-1.48 | -4.13 | 2.590 | –", "-1.08 | -3.03 | 1.397 | (4.586)", "-0.71 | -1.99 | 0.603 | (3.366)", "-0.36 | -0.99 | 0.148 | 2.196", "0.00 | 0.00 | 0.000 | 1.215", "0.25 | 0.70 | 0.070 | 0.692", "0.50 | 1.40 | 0.271 | 0.312", "0.75 | 2.10 | 0.570 | 0.079", "1.00 | 2.79 | (0.851) | 0.000", "1.33 | 3.73 | (1.008) | 0.148", "1.67 | 4.66 | – | 0.614", "1.99 | 5.57 | – | 1.421", "2.32 | 6.48 | – | 2.629"]}, "host_crystal": {"primitive_cell_Å": ["5.0785 5.0785 5.0785", "5.0785 -5.0785 -5.0785", "-5.0785 5.0785 -5.0785"], "supercell_matrix": [[-1, 1, 0], [-1, -1, -2], [-1, -2, -1]], "nearest_image_Å": 14.4, "means_over_directions_in_r²SCAN": {"optical_permittivity": 4.31, "static_permittivity": 10.5, "mean_longitudinal_optical_phonon_meV": 70}, "masses_of_one_band_and_valley_in_HSE06": {"electron": {"density_of_states": 0.22, "harmonic_mean": 0.22}, "hole": {"density_of_states": 5.0, "harmonic_mean": 4.4}}}, "notes_on_the_results": {"notes_with_values_in_HSE06_unless_they_name_another_method": ["In r²SCAN the level lies outside the gap, so one of the two charges would give up its carrier to a band.", "With no defect, this host traps two holes in HSE06 as an O–O bond, and this level is little deeper than that, if at all. "]}, "run_times": ["HSE06 relaxation and search for lower electronic states in our DFT code, 3 runs (161 atoms): 25 to 34 s each on one H100.", "HSE06 in our DFT code: both charges' relaxations, the points of both curves, and the searches for lower electronic states (161 atoms): 199 s on one H100.", "HSE06 relaxation of the perfect supercell, and band edges in the primitive cell, in our DFT code (160 atoms): 18 s on one H200.", "HSE06 electron–phonon couplings with the band edges in our DFT code (161 atoms): 157 s on one H100.", "DD-r²SCAN in our DFT code: both charges' relaxations, the points of both curves, and the searches for lower electronic states (161 atoms): 280 s on one H100.", "DD-r²SCAN relaxation of the perfect supercell, and band edges in the primitive cell, in our DFT code (160 atoms): 17 s on one H100.", "HISS in our DFT code: both charges' relaxations, the points of both curves, and the searches for lower electronic states (161 atoms): 267 s on one H100.", "HISS relaxation of the perfect supercell, and band edges in the primitive cell, in our DFT code (160 atoms): 38 s on one H200.", "r²SCAN in our DFT code: both charges' relaxations, the points of both curves, and the searches for lower electronic states (161 atoms): 1,073 s on 32 vCPUs (AMD EPYC 9755).", "r²SCAN relaxation of the perfect supercell, and band edges in the primitive cell, in our DFT code (160 atoms): 28 s on 32 vCPUs (AMD EPYC)."]}